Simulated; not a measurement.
{"material": "amorphous SiO₂/largely crystalline HfO₂ with an oxide layer of 50% Na and 50% Ti", "family": "dipole layers between amorphous silica and largely crystalline hafnia", "design": {"dopant": "Ti", "codopant": "Na", "share": 50}, "added_cations_1e14_per_cm2": {"Na": 3.63, "Ti": 3.63}, "method": "Learned potentials made this structure. NEP89 quenched the two films, and PET-MAD relaxed them, and then, with every mass set to 25 u, melted the middle of the stack at 5000 K, held it at 3200 K for 4.5 ps, cooled it to 1400 K in 9 ps and then to 100 K, and relaxed it. r²SCAN at 500 eV (PAW, Γ point, dipole correction) then relaxed it for up to 12 steps, towards 0.12 eV/Å. Atoms tagged 0 stayed where the potentials put them, and those tagged 2 moved as one body. The undoped stacks' and crystalline oxides' values were calculated beforehand in the DFT code, with the same PAW files. A threshold shift is the vacuum step of a blank, which is the same stack with a layer of HfO₂, less this stack's.", "check_against_measurements": "This method missed its check: for six elements, differences between mean shifts were 0.32 V off, where 0.25 was allowed and predicting no change gives 0.44. That supports a large change's direction, and not its size. The other quantities are unchecked. No measured shift was compared for Na. Measured with Ti alone, in other stacks: about +0.25 V for 1 nm of its oxide (Maeng et al., Applied Physics Letters 96, 082905, 2010).", "limits": "There is no silicon channel, gate metal or fixed charge, and the layer was put at the interface by hand. The potentials have no explicit long-range electrostatics. PET-MAD's energies favour large dipoles more than r²SCAN's do, so it probably exaggerates differences between layers. The slab's free faces can set its gap. The melt's height is fixed by an assumed volume for each oxide, which the added thickness mostly repeats.", "note": "This is one small glass. Its step scatters from glass to glass by 0.6 to 1.2 V, depending on the layer, so only the mean of many is a prediction. A state's shares are as the DFT code divides it among the atoms, and another division would give other shares.", "zero_of_the_shifts": "The blank only adds HfO₂ to HfO₂, which should shift nothing, yet its vacuum step lies 0.26 ± 0.05 V from that of the stack with no layer, for an unknown cause. So the zero of these shifts is unsure by about that much, and those from the blank were mostly more negative than the measured ones.", "threshold_shift_of_all_cells_V": {"mean": -0.97, "standard_error": 0.075, "cells": 127, "mean_from_the_stack_with_no_layer": -0.704}, "r2SCAN": {"vacuum_step_hafnia_less_silica_eV": -0.333, "slab_gap_eV": 3.944, "highest_filled_state_shares": {"O": 0.95, "Si": 0.0, "Hf": 0.05, "Na": 0.0, "Ti": 0.0}, "lowest_empty_state_shares": {"O": 0.23, "Si": 0.0, "Hf": 0.07, "Na": 0.01, "Ti": 0.7}, "threshold_shift_V": -1.049, "largest_force_left_eV_per_angstrom": 0.057, "dopants": {"Na": {"effective_coordination_number": 4.19, "oxygen_bond_angstrom": 2.374, "share_of_its_oxygens_on_Si": 0.39, "share_of_its_oxygens_on_Hf": 0.83}, "Ti": {"effective_coordination_number": 4.29, "oxygen_bond_angstrom": 1.84, "share_of_its_oxygens_on_Si": 0.17, "share_of_its_oxygens_on_Hf": 0.83}}, "Si_O_Si_bridges": 44, "oxygens_on_one_Si": 8, "O_O_bonds": 0}, "structure_from_the_learned_potentials": {"cell_angstrom": [10.5, 10.5, 29.0], "elements": "O O O O O O O O Si O Si O O O Si O Si O O Si O Si O O Si Si Si O O O Si O O O Si O Si O O O Si O O O O O O O O Si Si Si Si O Si O O O O Si O O Si O Si O Si O O O Si Si Hf O O Hf Hf O O O O Hf O O O O O Hf O Hf O O O O Hf O O Hf O Hf O Hf O O O O O O Hf O O O O Hf Hf Hf O Hf O O Hf O O O Hf O Hf O O O Hf Hf O O Hf O Hf O O O Hf O Hf O O O O Na O Ti Ti O Na O O Na Na Ti Ti O O O", "tags": "001010101101101100101000000111100101010101101000101000101111001110101011212122221212212111121121211212122211222212112122112122122122112111121211111111111111111111", "positions_angstrom": [[5.346, 7.885, 5.678], [6.791, 5.822, 6.079], [5.198, 9.875, 11.961], [0.037, 2.566, 6.894], [5.795, 3.846, 12.06], [3.437, 4.273, 8.313], [5.662, 4.544, 16.168], [1.665, 0.792, 5.926], [1.62, 8.519, 12.53], [9.489, 1.277, 10.125], [1.586, 2.216, 6.688], [7.242, 4.636, 10.08], [9.756, 7.206, 11.199], [2.336, 8.826, 7.425], [8.436, 0.175, 9.503], [2.958, 3.547, 12.332], [7.77, 0.373, 6.527], [4.191, 5.452, 6.055], [8.2, 2.711, 11.868], [1.474, 7.513, 7.901], [7.284, 0.154, 10.624], [8.383, 5.905, 6.348], [7.542, 0.557, 8.123], [5.347, 9.317, 7.875], [9.937, 8.491, 6.138], [5.214, 8.133, 8.989], [2.143, 9.734, 6.064], [0.639, 5.009, 12.174], [8.413, 5.211, 12.264], [3.924, 7.922, 9.963], [10.467, 8.351, 10.277], [5.153, 6.782, 8.074], [8.458, 3.424, 8.214], [0.425, 2.452, 12.073], [2.932, 2.97, 9.128], [0.766, 0.074, 14.961], [5.375, 6.476, 6.477], [2.756, 9.601, 12.961], [8.534, 5.994, 7.974], [4.804, 7.216, 12.484], [9.028, 3.075, 6.716], [9.485, 0.527, 12.785], [9.82, 4.899, 10.016], [8.937, 9.77, 6.228], [4.007, 5.375, 10.803], [9.098, 7.178, 5.602], [3.725, 9.862, 5.623], [1.899, 6.135, 7.121], [6.432, 8.311, 10.021], [8.52, 4.809, 9.084], [6.553, 9.371, 11.283], [2.922, 4.879, 6.882], [5.168, 9.394, 6.246], [10.449, 7.977, 7.593], [9.77, 0.241, 14.372], [0.84, 8.941, 5.359], [4.175, 2.403, 17.952], [1.187, 7.522, 9.496], [9.345, 9.286, 9.518], [1.429, 3.651, 11.669], [6.382, 10.398, 5.813], [2.355, 1.893, 8.075], [3.788, 6.926, 11.268], [4.141, 2.695, 10.222], [9.498, 1.731, 11.7], [8.192, 1.866, 6.019], [4.304, 3.905, 11.398], [2.261, 3.598, 6.091], [2.322, 7.186, 11.88], [8.988, 4.465, 5.864], [9.782, 5.628, 11.472], [7.375, 4.09, 11.624], [3.868, 2.479, 23.215], [8.938, 9.422, 14.83], [2.579, 4.232, 23.585], [4.472, 8.769, 13.668], [1.203, 4.231, 22.116], [0.081, 9.481, 21.819], [7.86, 5.974, 21.625], [7.855, 9.476, 21.624], [6.626, 2.289, 17.927], [3.865, 9.479, 23.216], [9.193, 7.597, 19.356], [5.334, 5.98, 21.818], [5.019, 7.729, 23.637], [3.86, 4.555, 19.201], [2.607, 9.479, 21.633], [5.446, 3.997, 18.022], [0.143, 7.555, 16.305], [0.206, 4.252, 18.2], [8.864, 5.759, 17.54], [7.825, 7.728, 23.577], [6.436, 0.988, 20.033], [9.545, 9.598, 17.819], [1.202, 7.732, 22.117], [3.398, 8.223, 15.244], [2.574, 0.729, 23.587], [2.566, 9.476, 19.337], [7.044, 6.813, 14.436], [3.871, 5.979, 23.213], [9.0, 0.892, 19.788], [6.454, 4.23, 22.11], [3.685, 0.689, 19.619], [10.266, 7.732, 23.641], [5.021, 4.23, 23.638], [2.577, 7.732, 23.589], [1.426, 5.811, 17.928], [1.448, 4.326, 20.036], [9.114, 9.479, 23.208], [2.611, 5.983, 21.632], [0.083, 2.481, 21.819], [5.33, 9.481, 21.82], [7.542, 8.679, 12.35], [9.115, 2.48, 23.209], [7.223, 5.755, 16.071], [9.696, 9.643, 19.822], [5.017, 0.73, 23.64], [2.807, 2.71, 19.447], [7.824, 0.732, 23.573], [10.264, 0.73, 23.637], [1.558, 8.819, 15.639], [6.642, 4.174, 19.871], [7.826, 4.232, 23.586], [1.414, 7.846, 20.012], [6.447, 0.731, 22.108], [7.857, 2.488, 21.625], [5.763, 7.966, 18.297], [0.086, 5.982, 21.824], [10.268, 4.228, 23.639], [1.015, 0.175, 19.912], [1.2, 0.731, 22.115], [9.115, 5.978, 23.211], [9.128, 2.831, 17.659], [6.082, 9.47, 14.632], [6.449, 7.731, 22.107], [2.023, 9.585, 17.471], [2.533, 6.125, 19.458], [6.624, 7.675, 19.984], [1.353, 2.591, 18.224], [2.609, 2.477, 21.633], [7.962, 5.9, 19.487], [5.331, 2.481, 21.82], [8.026, 2.535, 19.453], [0.33, 3.966, 16.061], [9.076, 1.464, 15.178], [0.774, 9.274, 11.342], [7.455, 7.907, 16.867], [7.508, 0.04, 16.466], [8.271, 4.398, 15.096], [9.27, 7.814, 17.428], [5.315, 0.969, 18.642], [5.605, 9.909, 17.792], [3.475, 0.688, 11.551], [0.829, 8.0, 13.811], [3.854, 7.715, 18.91], [0.471, 0.846, 17.289], [0.477, 5.843, 14.737], [9.278, 3.158, 15.862], [7.512, 8.505, 14.136], [1.69, 3.448, 10.076], [6.316, 5.976, 18.086], [9.224, 4.297, 19.706]]}, "structure_after_r2SCAN": {"cell_angstrom": [10.5, 10.5, 29.0], "elements": "O O O O O O O O Si O Si O O O Si O Si O O Si O Si O O Si Si Si O O O Si O O O Si O Si O O O Si O O O O O O O O Si Si Si Si O Si O O O O Si O O Si O Si O Si O O O Si Si Hf O O Hf Hf O O O O Hf O O O O O Hf O Hf O O O O Hf O O Hf O Hf O Hf O O O O O O Hf O O O O Hf Hf Hf O Hf O O Hf O O O Hf O Hf O O O Hf Hf O O Hf O Hf O O O Hf O Hf O O O O Na O Ti Ti O Na O O Na Na Ti Ti O O O", "tags": "001010101101101100101000000111100101010101101000101000101111001110101011212122221212212111121121211212122211222212112122112122122122112111121211111111111111111111", "positions_angstrom": [[5.346, 7.885, 5.678], [6.791, 5.822, 6.079], [5.178, 9.869, 11.936], [0.037, 2.566, 6.894], [5.775, 3.903, 12.056], [3.437, 4.273, 8.313], [5.507, 4.884, 16.354], [1.665, 0.792, 5.926], [1.6, 8.62, 12.58], [9.474, 1.282, 10.156], [1.586, 2.216, 6.688], [7.236, 4.664, 10.072], [9.748, 7.221, 11.195], [2.336, 8.826, 7.425], [8.428, 0.183, 9.517], [2.94, 3.556, 12.328], [7.77, 0.373, 6.527], [4.191, 5.452, 6.055], [8.16, 2.737, 11.85], [1.474, 7.513, 7.901], [7.259, 0.16, 10.613], [8.383, 5.905, 6.348], [7.542, 0.557, 8.123], [5.347, 9.317, 7.875], [9.937, 8.491, 6.138], [5.214, 8.133, 8.989], [2.143, 9.734, 6.064], [0.654, 5.047, 12.145], [8.411, 5.226, 12.269], [3.925, 7.935, 9.971], [10.467, 8.376, 10.296], [5.153, 6.782, 8.074], [8.458, 3.424, 8.214], [0.395, 2.5, 12.066], [2.932, 2.97, 9.128], [0.741, 0.247, 15.023], [5.375, 6.476, 6.477], [2.758, 9.701, 12.957], [8.534, 5.994, 7.974], [4.771, 7.256, 12.536], [9.028, 3.075, 6.716], [9.45, 0.623, 12.86], [9.813, 4.906, 10.019], [8.937, 9.77, 6.228], [3.95, 5.424, 10.842], [9.098, 7.178, 5.602], [3.725, 9.862, 5.623], [1.899, 6.135, 7.121], [6.434, 8.303, 10.023], [8.52, 4.809, 9.084], [6.546, 9.372, 11.284], [2.922, 4.879, 6.882], [5.168, 9.394, 6.246], [10.449, 7.977, 7.593], [9.736, 0.424, 14.463], [0.84, 8.941, 5.359], [4.081, 2.681, 18.119], [1.186, 7.554, 9.499], [9.346, 9.301, 9.513], [1.42, 3.673, 11.66], [6.382, 10.398, 5.813], [2.355, 1.893, 8.075], [3.759, 6.982, 11.311], [4.146, 2.735, 10.223], [9.47, 1.77, 11.721], [8.192, 1.866, 6.019], [4.278, 3.95, 11.406], [2.261, 3.598, 6.091], [2.297, 7.281, 11.924], [8.988, 4.465, 5.864], [9.78, 5.646, 11.474], [7.357, 4.126, 11.621], [3.781, 2.754, 23.377], [8.875, 9.632, 14.947], [2.492, 4.507, 23.747], [4.443, 8.837, 13.698], [1.116, 4.506, 22.277], [-0.007, 9.756, 21.981], [7.773, 6.249, 21.787], [7.768, 9.751, 21.786], [6.536, 2.576, 18.073], [3.778, 9.754, 23.378], [9.113, 7.849, 19.508], [5.246, 6.255, 21.979], [4.932, 8.004, 23.798], [3.767, 4.829, 19.379], [2.52, 9.754, 21.795], [5.342, 4.277, 18.203], [0.074, 7.798, 16.413], [0.117, 4.509, 18.35], [8.791, 6.006, 17.692], [7.738, 8.003, 23.739], [6.327, 1.282, 20.187], [9.492, 9.839, 17.972], [1.115, 8.007, 22.279], [3.348, 8.393, 15.294], [2.487, 1.004, 23.749], [2.489, 9.732, 19.475], [7.027, 7.025, 14.572], [3.783, 6.254, 23.375], [8.899, 1.141, 19.955], [6.367, 4.506, 22.272], [3.593, 0.942, 19.75], [10.178, 8.007, 23.802], [4.934, 4.505, 23.8], [2.49, 8.007, 23.75], [1.336, 6.072, 18.085], [1.351, 4.59, 20.19], [9.026, 9.754, 23.37], [2.523, 6.258, 21.794], [-0.004, 2.757, 21.981], [5.242, 9.756, 21.982], [7.549, 8.729, 12.369], [9.028, 2.755, 23.371], [7.132, 5.995, 16.238], [9.616, 9.9, 19.978], [4.929, 1.006, 23.802], [2.714, 2.977, 19.606], [7.736, 1.007, 23.735], [10.176, 1.005, 23.799], [1.516, 9.019, 15.754], [6.555, 4.441, 20.034], [7.739, 4.508, 23.748], [1.326, 8.12, 20.167], [6.359, 1.006, 22.27], [7.77, 2.763, 21.787], [5.683, 8.22, 18.469], [-0.001, 6.257, 21.986], [10.181, 4.504, 23.801], [0.932, 0.422, 20.037], [1.113, 1.006, 22.277], [9.028, 6.253, 23.373], [9.053, 3.045, 17.811], [6.04, 9.639, 14.6], [6.362, 8.006, 22.269], [1.976, 9.791, 17.579], [2.434, 6.394, 19.624], [6.544, 7.964, 20.145], [1.281, 2.856, 18.364], [2.521, 2.752, 21.795], [7.894, 6.164, 19.654], [5.244, 2.756, 21.982], [7.935, 2.791, 19.614], [0.222, 4.221, 16.201], [9.077, 1.683, 15.239], [0.739, 9.318, 11.366], [7.389, 8.157, 17.037], [7.41, 0.22, 16.551], [8.097, 4.554, 15.309], [9.208, 8.058, 17.57], [5.234, 1.243, 18.781], [5.546, 10.164, 17.95], [3.515, 0.739, 11.542], [0.821, 8.151, 13.888], [3.775, 7.973, 19.086], [0.431, 1.079, 17.428], [0.544, 6.043, 14.917], [9.198, 3.361, 16.016], [7.5, 8.693, 14.172], [1.686, 3.449, 10.067], [6.258, 6.244, 18.266], [9.139, 4.55, 19.857]]}, "run_times": ["melt and quench of 2 cells with the learned potential PET-MAD, 64 runs (162 atoms): 1,758 to 5,861 s each on 4 vCPUs (AMD EPYC, Intel Xeon).", "r²SCAN relaxation, 127 runs (162 atoms): 90 to 885 s each on 16 vCPUs (AMD EPYC, Intel Xeon).", "HSE06 single point, 4 runs (162 atoms): 445 to 780 s each on 16 vCPUs (AMD EPYC, Intel Xeon)."]}